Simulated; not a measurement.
{"formula": "Ta2NbFe8Ga", "space_group": "P3m1", "property": "magnetic ground state among collinear orders", "method": {"name": "r²SCAN", "program": "dft", "known_error": "On metals of V to Ni other than oxides and halides in our tests, it told rightly whether a magnet has a net moment or is an antiferromagnet in 82 of 96, made strong magnets' net moments 14% too large on average, and gave moments to 13 of 22 that have no magnetic order. Its competing phases and elements may have used any of our builds. Put on one zero, their energies agreed within 0.13 meV per atom in nine of ten, but about one magnetic run in fifty ended in another state."}, "notes": ["The moments are spins alone, and a site's is that within a sphere whose radius is about 0.4 of its atom's shortest bond.", "A label such as Ta1 counts that element's sites, in the structure's order.", "The values with spin–orbit coupling rest on a further run, with no atom moved and the spins started along c. All the others leave it out.", "The polarisation is averaged over about 0.1 eV.", "Moments that are too large can reverse the polarisation's sign, as they do in iron.", "r²SCAN puts the magnetic metals Cr, Fe and Co too low in energy beside many of their compounds, so one that has been made can seem unstable, most of all where that element is among its competing phases.", "In our tests r²SCAN made most magnetic metals' net moments too large, a few by over half. A weak moment can be several times too large, and even a large one may not be real."], "caution": "Some of these results are doubtful; see the notes after them.", "structure": {"cell": {"a": 4.836, "c": 7.85}, "sites": [["Ta", "1a", 0, 0, 0], ["Ta", "1b", "1/3", "2/3", 0.4901], ["Nb", "1a", 0, 0, 0.617], ["Fe", "1c", "2/3", "1/3", 0.0575], ["Fe", "1c", "2/3", "1/3", 0.5582], ["Fe", "3d", 0.4968, 0.5032, 0.8077], ["Fe", "3d", 0.8349, 0.1651, 0.3067], ["Ga", "1b", "1/3", "2/3", 0.1155]], "relaxed_in": "r²SCAN", "starting_structure": "a calculated one, made by putting other elements into a structure from the Materials Project or the Crystallography Open Database and relaxing it with the learned potential PET-OMat"}, "values": {"magnetic_order": "ferrimagnetic", "kind_of_order_is_decided_in_this_method": false, "net_moment_μB_per_formula_unit": 15.97, "magnetisation_T": 1.17, "site_moments_μB": {"Ta1": -0.63, "Ta2": -0.52, "Nb": -0.39, "Fe1": 2.44, "Fe2": 2.49, "Fe3": 2.36, "Fe4": 2.38, "Ga": -0.07}, "spin_polarisation_at_fermi_level_percent": 19, "with_spin_orbit": {"sizes_of_spin_moments_μB": {"Ta": {"from": 0.51, "to": 0.62}, "Nb": 0.39, "Fe": {"from": 2.36, "to": 2.49}}, "net_spin_moment_μB_per_formula_unit": 16.0}, "without_it_on_the_same_k_points": {"sizes_of_spin_moments_μB": {"Ta": {"from": 0.52, "to": 0.63}, "Nb": 0.39, "Fe": {"from": 2.36, "to": 2.5}}, "net_spin_moment_μB_per_formula_unit": 16.0}, "list_of_orders": [{"order": "parallel spins on Fe1, Fe2, Fe3 and Fe4 with Ta1 and Ta2 opposed", "energy_meV_per_magnetic_atom": 0}, {"order": "spins opposed in none of the Fe1–Fe4 pairs at 2.41 Å, all of the Fe2–Fe3 pairs at 2.42 Å, none of the Fe1–Fe3 pairs at 2.42 Å and none of the Fe2–Fe4 pairs at 2.43 Å", "energy_meV_per_magnetic_atom": 6.2}, {"order": "spins opposed in all of the Fe1–Fe4 pairs at 2.41 Å, all of the Fe2–Fe3 pairs at 2.42 Å, none of the Fe1–Fe3 pairs at 2.42 Å and none of the Fe2–Fe4 pairs at 2.43 Å", "energy_meV_per_magnetic_atom": 27}]}, "ground_state": {"method": "r²SCAN", "program": "dft", "energy_above_hull_meV_per_atom": 76}, "notes_on_the_results": {"notes": ["By their coarse meshes of k-points, the list's energies can be several meV off.", "The magnetic order is undecided, since the lowest states are too close to rank with confidence. One of them has opposed spins and no net moment, and the values are for another.", "This is the lowest state found from 27 collinear starts. The list's distances and energies, per Fe, are from rougher runs with fewer k-points, on the structure relaxed from parallel spins. With the two compared states relaxed and with the full k-points, the best other state whose large spins aren't parallel lies 3.3 meV per Fe higher. The list leaves out further states, from +32 up."]}}